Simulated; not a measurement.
{"fragment": "CH2C(C)O", "formula": "C3H2O", "face": "Ru(0001)", "about": "Part of a network of reactions for the thermal atomic layer deposition of Ru on itself. The slab was cut from the crystal at rev-vdW-DF2's lattice (a = 2.711, c = 4.276 Å), and is 6.4 Å thick, with its lowest 50% of atoms held. In rev-vdW-DF2's tests of this slab with Cl, CO and an adatom, a finer k-mesh than the energies' moved an energy of adsorption by up to 0.01 eV (0.5%), a wider cell (where the site was the same) by 0.01 eV (0.6%), and more held layers by 0.07 eV (3.3%), where the percentages are of those energies' mean size.", "method": "Plane-wave PAW DFT. rev-vdW-DF2 made the structures and vibrations, from starts that learned potentials proposed, and r²SCAN+rVV10, optB88-vdW and RPBE are single points on those structures. optB88-vdW is close kin to rev-vdW-DF2, so their agreement shows little, and RPBE has no dispersion, so it binds large fragments too weakly. A star marks what is adsorbed. Each fragment is alone in its cell on a clean face, where a film that grows is crowded and rough. Energies are electronic, with no zero-point energy unless they say so. The slab is Ru64, with its lowest 32 atoms held, in a cell of 1.02 nm² by 25 Å, with a dipole correction. Its k-mesh is 2×2 shifted for structures and 3×3 shifted for energies, which are extrapolated from a Gaussian smearing of 0.2 eV. Each energy had a search for lower electronic states. rev-vdW-DF2's also tested for a magnet, and the other methods have spin only where it found one. Free molecules and solids were relaxed in rev-vdW-DF2 too, in cells and meshes of their own, and each method has one cutoff for them and the slab. Atoms count as bonded within 1.22 times the sum of their covalent radii plus 0.1 Å, and hollows of different stacking aren't told apart. Wavenumbers are with the slab held still, so by the reduced mass the stretch of a bond to one of its atoms is too low, by up to about half where that atom is much the lighter.", "search": "The learned potential PET-MAD relaxed 56 starts, which were made by docking it at random sites. It then tried 32 changes to the lowest. Another learned potential relaxed 96 more starts. DFT relaxed 5 of the proposed structures.", "known_errors": ["Against 9 binding energies of H, O and small molecules on Ru, Rh and Ir, derived from measurements, the mean absolute error was 0.33 eV (29% of the mean size) in rev-vdW-DF2, 0.49 (43%) in r²SCAN+rVV10, 0.33 (29%) in optB88-vdW and 0.29 (25%) in RPBE. In rev-vdW-DF2, all of them were too strong. RPBE's error is mostly that of NH₃ and two alkanes, which it binds too weakly or not at all. In rev-vdW-DF2, 7 differences between them of over 0.2 eV (0.61 on average) were 25% off, and 100% had the right sign. So rev-vdW-DF2 missed our pass mark (0.2 eV and 25%, with differences under 50% off and 85% right in sign). Trends between faces are barely tested. No measured case had a halogen, a precursor or a large ligand, or was on Mo or a compound.", "A random 75 early fragments were searched again, about three times as hard and from another seed. In rev-vdW-DF2 that found a state over 0.1 eV lower (3% of a mean formation energy) in 6 of them, by at most 0.8 eV. The larger ones among them had had about 50 to 65 starts on PET-MAD, where later ones have 112."], "first_starts_that_became_something_else_on_PET-MAD": {"CCH2CO*": 2, "CH2CCO*": 1}, "formation_energy_eV": {"reaction": "3 CH4(g) + H2O(g) → CH2C(C)O* + 6 H2(g)", "rev-vdW-DF2": 3.13, "r²SCAN+rVV10": 3.4, "optB88-vdW": 3.17, "RPBE": 4.55, "range": "1.42 eV, 40% of their mean size (0.27 eV without RPBE)", "signs": "agree"}, "in_rev-vdW-DF2": {"bonded": "C to 3 Ru; C to 1 Ru (×2); O to 1 Ru", "bonds_to_the_slab_Å": {"C1–Ru(s)": [1.99, 2.01, 2.11], "C2–Ru(s)": [2.18], "C3–Ru(s)": [2.29], "O6–Ru(s)": [2.1]}, "own_bonds_Å": {"C1–C2": 1.47, "C2–C3": 1.42, "C3–H4": 1.09, "C3–H5": 1.09, "C2–O6": 1.34}, "bader_charge_e": -0.98, "bader_charges_e": {"C1": -0.53, "C2": 0.58, "C3": -0.14, "H4": 0.06, "H5": 0.06, "O6": -1.01}, "work_function_eV": {"clean": 5.3, "with_it": 5.19}, "d_band_centre_of_the_bonded_atoms_when_clean_eV": -1.46, "largest_move_of_a_slab_atom_Å": 0.16, "wavenumbers_cm-1": "97 174 240 323 348 432 523 615 641 722 877 912 952 1156 1267 1415 3024 3118", "poses_and_their_eV_above_it_on_the_structures_mesh": [["C to 3 Ru; C to 1 Ru (×2); O to 1 Ru", 0.0], ["C to 3 Ru; C to 1 Ru (×2); O to 2 Ru", 0.0], ["C to 3 Ru; C to 1 Ru (×2); O to 1 Ru", 0.24], ["C to 3 Ru; C to 1 Ru; C to 2 Ru; H to 1 Ru", 0.25], ["C to 3 Ru; O to 1 Ru", 0.56]], "structure_Å": "C1 0.00 0.00 1.22; C2 0.61 1.09 2.00; C3 -0.23 2.20 2.31; H4 -1.25 2.02 2.64; H5 0.25 3.10 2.69; O6 1.95 1.18 2.04; Ru(s) -0.14 1.76 0.06; Ru(s) 1.36 -0.82 0.02; Ru(s) -1.51 -0.73 0.11; Ru(s) 2.58 1.62 0.09"}, "run_times": ["a search for a fragment's poses with the learned potential PET-MAD (70 atoms): 164 s on 16 vCPUs (AMD EPYC).", "relaxations with a learned potential, and not DFT (70 atoms): 10 s on one shared H100.", "rev-vdW-DF2 relaxation of a slab, 6 runs (64 to 70 atoms): 29 to 107 s each on 16 vCPUs (AMD EPYC).", "rev-vdW-DF2 single point on a slab, with a search for lower electronic states, 4 runs (64 to 70 atoms): 18 to 350 s each on 16 vCPUs (AMD EPYC).", "r²SCAN+rVV10 single point on a slab, with a search for lower electronic states, 2 runs (64 to 70 atoms): 115 to 203 s each on 16 vCPUs (AMD EPYC).", "optB88-vdW single point on a slab, with a search for lower electronic states, 2 runs (64 to 70 atoms): 35 to 77 s each on 16 vCPUs (AMD EPYC).", "RPBE single point on a slab, with a search for lower electronic states, 2 runs (64 to 70 atoms): 31 to 45 s each on 16 vCPUs (AMD EPYC).", "rev-vdW-DF2 force constants of an adsorbate by finite differences in the DFT code (70 atoms): 725 s on 16 vCPUs (AMD EPYC)."]}